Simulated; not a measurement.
{"formula": "GeSi2S6", "space_group": "C2/c", "property": "large polarons", "method": {"name": "r²SCAN, by Fröhlich's model and Feynman's solution of it, from the band masses, the Born charges and the vibrations at Γ", "program": "dft", "known_error": "In our tests on six simple semiconductors and halides, the electrons' coupling lay within 20% of the value that follows from measurements in five (listed by Devreese, arXiv:cond-mat/0004497) and was half of it in CuCl (whose measured phonon we took from memory), and holes, edges of d or f bands and compounds of Pb, Bi or Po weren't tested."}, "notes": ["Masses are in electron masses, at the polar phonons' energy from each band edge, and α is the Fröhlich coupling. The model leaves out short-range forces, which can trap a carrier whatever its α.", "Here k is in the reciprocal vectors of the cell that is given.", "The remaining notes are on the crystal's structure and ground state.", "The gap in r²SCAN is typically 20 to 30% too narrow, by our tests."], "structure": {"cell": {"a": 12.438, "b": 12.749, "c": 5.824, "beta": 116.71}, "sites": [["Ge", "4e", 0, 0.2118, 0.25], ["Si", "8f", 0.2203, 0.4191, 0.3531], ["S", "8f", 0.0993, 0.1031, 0.5835], ["S", "8f", 0.1194, 0.2913, 0.1137], ["S", "8f", 0.1698, 0.4324, 0.6561]], "relaxed_in": "r²SCAN", "starting_structure": "a calculated one from the Alexandria database"}, "values": {"electron_frohlich_coupling": 0.944, "electron_polaron_binding_meV": 43, "electron_polaron_mass_m_e": 0.75, "hole_frohlich_coupling": 1.28, "hole_polaron_binding_meV": 58, "hole_polaron_mass_m_e": 1.5, "mean_longitudinal_polar_phonon_meV": 44}, "ground_state": {"method": "r²SCAN", "program": "dft", "energy_above_hull_meV_per_atom": 64, "magnetic_order": "none"}, "notes_on_the_results": {"notes": ["ε∞ is 5.20 and ε₀ is 7.90, and 1/ε∞ − 1/ε₀, as a mean over directions, is 0.0645. The longitudinal polar modes that screen most lie between 18 and 72 meV. One mean stands for them only roughly.", "Electrons, at the zone-boundary point k = (0, 1, 0): the conductivity mass is 0.62, and α uses ⟨√m⟩² = 0.67. Summed over the polar modes, α is 0.94, and with a mean phonon of 45 meV the length √(ħ/2mω) is 11.3 Å. The polaron is bound by 42.5 meV, and its mass is 0.75. With the band's anisotropy, the coupling is taken to add to the polaron's mass as α = 1.07 would in a round band. By direction and band, the masses run from about 0.37 to 1.2 or more, so one mass stands for them only roughly. Another valley at a point near k = (0.26, 0, −0.34), 0.14 eV further from the gap, is left out.", "Holes, at the zone-boundary point k = (0, 1, 0): the conductivity mass is 1.1, and α uses ⟨√m⟩² = 1.2. Summed over the polar modes, α is 1.28, and with a mean phonon of 44 meV the length √(ħ/2mω) is 8.4 Å. The polaron is bound by 57.8 meV, and its mass is 1.5. With the band's anisotropy, the coupling is taken to add to the polaron's mass as α = 1.48 would in a round band. By direction and band, the masses run from about 0.78 to 3.5 or more, so one mass stands for them only roughly."]}, "run_times": {"this_property": ["r²SCAN DFPT Γ-point phonons, permittivity and Born charges with their ground state (18 atoms, 45 k-points, further k-points of its own for the field's response): 58 s on 16 vCPUs (AMD EPYC).", "r²SCAN single point with band energies (18 atoms, 24 k-points, bands at 105 k-points): 13 s on 16 vCPUs (AMD EPYC).", "r²SCAN single point with band energies, 3 runs (18 atoms, 24 k-points, bands at 10 k-points): 16 to 18 s each on 4 vCPUs (AMD EPYC), summing to 50 s.", "Together these used 22 vCPU-minutes."]}}